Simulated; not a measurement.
{"formula": "La2IrSn3", "space_group": "Cm", "property": "orbital make-up of the electronic states", "method": {"name": "r²SCAN, with Löwdin's projections of the states", "program": "our DFT code", "known_error": "In our tests on 61 crystals, our DFT code and VASP agreed within 0.05 eV on a centre and 1 point on a share nine times in ten, but another choice of orbitals often changes a share by 10 to 60% of itself, and typically moves a centre by 0.1 eV, or by 0.3 for an early metal's d and 0.7 for a metal's p."}, "notes": ["Our DFT code projects the states on free atoms' orbitals, made orthogonal by Löwdin's method, and our own script averages over energy, so counts and shares are approximate.", "A shell's centre is the mean energy of the middle 80% of its filled states, over all its element's atoms, and its marks are the means around their 10% and 90% points. Its count includes its share of the bonds, so a formally empty shell has one too.", "Energies are from the Fermi level, and states are counted down to −12 eV, or −17 for La 5d, Sn 5s and Sn 5p. A shell may have gaps between its marks, so its centre is a mean and needn't be a level. Weight in a distant band can pull a mark far out, and the centre too.", "Densities of states are of both spins, and are converged to about 5%, except beside narrow peaks and in dips. Those at the Fermi level are averaged over about 0.1 eV, so beside a steep edge they take in its tail.", "The rest of the states lies in shells that aren't named, such as most elements' outer s, or in no orbital, as between the atoms. Most metals' empty p shells aren't projected on, so their neighbours' counts and shares take in part of that weight.", "The d shell of La is wide enough to take in part of the neighbours' states, so its weight in the filled states and at the Fermi level can be too high.", "The f shell of La is empty in the free atom, so its count is mixed in from other states, and its weight in the filled states and at the Fermi level depends much on the projection.", "These states are calculated without spin–orbit coupling, which would split Ir 5d and Sn 5p."], "structure": {"cell": {"a": 11.528, "b": 4.764, "c": 7.621, "beta": 130.49}, "sites": [["La", "2a", 0, 0, 0], ["La", "2a", 0.1273, 0, 0.6071], ["Ir", "2a", 0.3771, 0, 0.5806], ["Sn", "2a", 0.3812, 0, 0.222], ["Sn", "2a", 0.6745, 0, 0.9395], ["Sn", "2a", 0.7512, 0, 0.418]], "relaxed_in": "r²SCAN", "starting_structure": "a calculated one from the Alexandria database"}, "values": {"filled_shells": {"La 5d": {"electrons_per_atom": 2.2, "centre_eV": -2.14, "lower_mark_eV": -6.7, "upper_mark_eV": -0.3}, "La 4f": {"electrons_per_atom": 0.2, "centre_eV": -1.53, "lower_mark_eV": -4.4, "upper_mark_eV": -0.2}, "Ir 5d": {"electrons_per_atom": 8.1, "centre_eV": -2.47, "lower_mark_eV": -3.9, "upper_mark_eV": -1.1}, "Sn 5s": {"electrons_per_atom": 1.4, "centre_eV": -7.47, "lower_mark_eV": -9.4, "upper_mark_eV": -3.2}, "Sn 5p": {"electrons_per_atom": 2.6, "centre_eV": -2.69, "lower_mark_eV": -5.8, "upper_mark_eV": -0.6}}, "states_at_the_fermi_level_per_eV_per_atom": 0.71, "mean_states_per_eV_per_atom_in_ranges_from_the_fermi_level": {"−1.5 to 0 eV": 0.7, "−0.3 to 0 eV": 0.63, "0 to 0.3 eV": 0.52, "0 to 1.5 eV": 0.64}, "shares_at_the_fermi_level_percent": {"La 5d": 42, "Sn 5p": 31, "Ir 5d": 11, "La 4f": 5, "Sn 5s": 4, "the rest": 7}, "states_at_the_fermi_level_per_eV_per_atom_of_its_element": {"La 5d": 0.91, "La 4f": 0.11, "Ir 5d": 0.47, "Sn 5s": 0.052, "Sn 5p": 0.44}}, "ground_state": {"method": "r²SCAN", "program": "our DFT code", "energy_above_hull_meV_per_atom": 80, "magnetic_order": "none"}, "notes_on_the_results": {"notes": ["Within 1.5 eV of the Fermi level the density of states, per eV and atom and averaged over about 0.1 eV, is highest (0.94) at +1.35 eV. Within 1.5 eV of the Fermi level it is lowest (0.22) at +0.35 eV."]}, "run_times": {"this_property": ["Our DFT code, r²SCAN single point with density of states (6 atoms, 9×9×9 k-mesh, 16×16×16 k-mesh for the density of states): 94 s on 16 vCPUs (AMD EPYC)."]}}